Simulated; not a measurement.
{"formula": "CaPt2SnSb", "space_group": "P2_1/m", "property": "Bader charges", "method": {"name": "r²SCAN, with Bader's analysis of the density", "program": "our DFT code", "known_error": "In our tests on over 100 crystals, our DFT code's and VASP's mean charges of an element differed by 0.01 e in the median, and by about 0.3 e at most, in perchlorates, where our DFT code's match a calculation with all the electrons."}, "notes": ["Sites are numbered by element in the order of the structure's list, and are given only where an element's atoms differ by 0.05 e or more.", "A Bader charge is not an oxidation state: in a salt it's usually smaller, and in an alloy it also counts how the atoms share the space.", "Our own script averages the atoms' charges, and gives any maximum of the density on a bond between two like atoms of a non-metal or metalloid to those atoms.", "Electrons between the atoms, as in an electride, count as an atom's unless the density has a maximum there.", "The values leave out spin–orbit coupling."], "values": {"mean_charges_e": {"Ca": 1.47, "Pt": -1.2, "Sn": 0.55, "Sb": 0.37}, "charges_of_unlike_sites_e": {"Pt1": -1.46, "Pt2": -0.94}, "mean_basin_volumes_Å3": {"Ca": 14.8, "Pt": 26.4, "Sn": 21.4, "Sb": 22.9}}, "structure": {"cell": {"a": 4.63, "b": 4.536, "c": 10.666, "beta": 93.24}, "sites": [["Ca", "2e", 0.2401, 0.25, 0.2405], ["Pt", "2e", 0.2695, 0.25, 0.6311], ["Pt", "2e", 0.81, 0.25, 0.0035], ["Sn", "2e", 0.7528, 0.25, 0.5026], ["Sb", "2e", 0.2941, 0.25, 0.875]], "relaxed_in": "r²SCAN", "starting_structure": "a calculated one from the Open Quantum Materials Database"}, "ground_state": {"method": "r²SCAN", "program": "our DFT code", "energy_above_hull_meV_per_atom": 79, "magnetic_order": "none"}, "run_times": {"this_property": ["Our DFT code, r²SCAN single point with Bader charges (10 atoms, 432 k-points): 27 s on 16 vCPUs (Intel Xeon)."]}}